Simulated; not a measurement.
{"material": "Fm-3m Cu(100) on I4/mcm Ni₂B(211)", "family": "joints between two conductors", "design": {"substrate": "Ni2B", "film": "Cu", "fit": 1}, "method": "One abrupt interface between two stoichiometric slabs in vacuum, at 0 K, with the film strained to the substrate. Indices are on the axes of each space group's standard setting. Each crystal was relaxed beforehand in r²SCAN+rVV10 in VASP. The learned potential PET-MAD ranked its faces and endings, and with D3 chose the arrangement, and but for magnetic metals and some other magnets set the film's thinning and inner displacements and each slab's far face, which DFT holds as they are. r²SCAN+rVV10 in our DFT code (PAW, 480 eV, dipole correction) relaxed up to 6 Å on each side of the interface, and the same atoms of each slab alone, for up to three pairs of endings. The values are those of the pair with the highest work of separation less the cost of its two cuts, which is the potential's less what the bare slabs gain in DFT.", "check_against_measurements": {"summary": "The works were compared with published values for 30 pairs. The 6 pairs of solid elements, whose values rest on estimated surface energies, were 0.27 J/m² off (root mean square), but the 24 of a metal on a carbide, nitride or boride, mostly measured as liquid drops and then raised by 28% (the median by which the solid metals' calculated surface energies exceed their liquids' measured surface tensions), were 1.3 J/m² too high on average, and their differences hardly beat predicting none (1.15 against 1.26 J/m²). The work functions of 41 faces, nearly all of elements, were 0.31 eV off, and 0.11 eV too low on average. Works between other compounds, and the distance, are unchecked. About a fifth of the library was added after this comparison: most of its magnets, ordered alloys and semimetals, every crystal of over 24 atoms, and those with Pr, Nd or a noble gas.", "properties": {"work of separation": {"bar": "missed, with an error in a change of 1.18 J/m², against a bar of 0.45 and 1.44 for predicting no change", "least_change_taken_as_resolved": "1.45 J/m²"}, "contact potential": {"bar": "missed, with an error in a change of 0.41 eV, against a bar of 0.30 and 0.82 for predicting no change", "least_change_taken_as_resolved": "0.45 eV"}}}, "warnings": ["Nothing tests how far the two crystals would react in time, or whether this interface could be grown. Other faces, endings or oxygen contents can give very different values."], "substrate": {"formula": "Ni2B", "space_group": "I4/mcm", "lattice_lengths_A": [4.922, 4.922, 4.195], "face": "(211)", "cells_in_the_ending": 1, "outer_planes_before_relaxing": "NiB, Ni₂ at 0.5 Å, NiB at 0.9 Å, NiB at 2.0 Å", "on_the_relaxed_bare_face": "each element's outermost atom lies at a depth of 0.0 Å for B and 0.1 Å for Ni", "bare_work_function_eV": 5.3}, "film": {"formula": "Cu", "space_group": "Fm-3m", "lattice_lengths_A": [3.569, 3.569, 3.569], "face": "(100)", "cells_in_the_ending": 1, "outer_planes_before_relaxing": "Cu, Cu at 1.8 Å", "note": "The lattice lengths are the unstrained crystal's, and the bare levels the strained film's.", "bare_work_function_eV": 4.63}, "fit": "8 cells of Cu(100) on 2 of Ni₂B(211), with [010] along [11-3], in 52.1 Å² and 128 atoms; the film is strained by +1.8% and +0.5% in the plane and −1.6% along its normal", "values": {"work_of_separation_J_per_m2": 3.59, "shortest_distance_across_A": 2.06, "contact_potential_eV": -0.67}, "standard_errors": {}, "definitions": {"work_of_separation_J_per_m2": "The energy to part the interface into two relaxed slabs, with the film still strained.", "shortest_distance_across_A": "The shortest distance between an atom of the substrate and one of the film.", "contact_potential_eV": "The film's work function less the substrate's, on the bare faces that join."}, "search": ["the learned potential PET-MAD, with D3's dispersion, relaxed 32 placings, and has a work of separation of 3.90 J/m² for this one", "Ni₂B ends, before relaxing and in one cell of its face, in NiB, Ni₂ at 0.5 Å, NiB at 0.9 Å, NiB at 2.0 Å"], "other_endings": [], "bonding": "shortest distance across 2.06 Å (Cu–B, the film's atom first); contacts within 1.17 times their covalent radii and 0.7 Å of both atoms' shortest: Cu–B 9.6 per nm² at 2.06–2.36 Å, Cu–Ni 38.4 per nm² at 2.26–2.98 Å", "structure": {"cell_A": [[3.248, 6.416, 0.0], [-4.88, 6.416, 0.0], [0.0, 0.0, 35.84]], "symbols": "B Ni Ni Ni Ni B B Ni Ni Ni Ni B B Ni Ni Ni Ni B B Ni Ni Ni Ni B B Ni Ni Ni Ni B B Ni Ni Ni Ni B B Ni Ni Ni Ni B B Ni Ni Ni Ni B B Ni Ni Ni Ni B B Ni Ni Ni Ni B B Ni Ni Ni Ni B B Ni Ni Ni Ni B Cu Cu Cu Cu Cu Cu Cu Cu Cu Cu Cu Cu Cu Cu Cu Cu Cu Cu Cu Cu Cu Cu Cu Cu Cu Cu Cu Cu Cu Cu Cu Cu Cu Cu Cu Cu Cu Cu Cu Cu Cu Cu Cu Cu Cu Cu Cu Cu Cu Cu Cu Cu Cu Cu Cu Cu", "substrate_atoms": 72, "positions_from_the_learned_potential_A": [[0.88, 3.02, 6.68], [2.9, 6.13, 6.79], [-1.97, 9.77, 6.91], [-3.12, 7.63, 6.97], [0.85, 4.94, 7.28], [-1.03, 8.06, 7.25], [1.86, 6.39, 8.45], [0.77, 2.98, 8.68], [-4.19, 6.73, 8.92], [-2.03, 11.0, 8.93], [-2.1, 8.34, 9.25], [0.81, 4.93, 9.38], [-0.3, 3.38, 10.4], [1.84, 6.35, 10.54], [1.76, 3.71, 10.87], [0.68, 1.58, 10.89], [-0.22, 5.34, 11.19], [-2.17, 8.3, 11.35], [-3.26, 6.79, 12.33], [-0.32, 3.34, 12.49], [-1.23, 7.1, 12.8], [1.76, 4.97, 12.84], [-3.2, 8.72, 13.17], [-0.27, 5.28, 13.29], [-2.2, 10.14, 14.37], [-3.35, 6.73, 14.47], [0.68, 4.07, 14.76], [-1.27, 8.36, 14.79], [2.73, 5.66, 15.07], [-3.26, 8.67, 15.34], [-4.37, 7.1, 16.29], [-2.28, 10.14, 16.58], [-2.27, 7.49, 16.84], [0.62, 5.35, 16.69], [0.5, 2.54, 17.01], [2.62, 5.74, 17.1], [0.06, 9.44, 6.68], [-1.17, 6.13, 6.79], [-1.16, 3.36, 6.91], [0.95, 7.63, 6.97], [-3.21, 4.94, 7.28], [-0.22, 1.64, 7.25], [-2.21, 6.39, 8.45], [-0.04, 9.39, 8.68], [-0.13, 6.73, 8.92], [-1.22, 4.59, 8.93], [-1.28, 1.93, 9.25], [-3.25, 4.93, 9.38], [-1.11, 9.8, 10.4], [-2.23, 6.35, 10.54], [-2.31, 3.71, 10.87], [-0.14, 7.99, 10.89], [-1.04, 11.75, 11.19], [-1.36, 1.88, 11.35], [0.81, 6.79, 12.33], [-1.17, 9.76, 12.5], [-0.41, 0.67, 12.8], [-2.32, 4.98, 12.82], [0.86, 8.75, 13.11], [-1.09, 11.71, 13.29], [-1.36, 3.78, 14.25], [0.75, 6.76, 14.42], [-0.17, 10.5, 14.75], [-0.4, 1.95, 14.74], [-1.32, 5.75, 15.02], [0.84, 8.72, 15.16], [-0.31, 7.1, 16.29], [-1.38, 3.77, 16.3], [1.71, 7.51, 16.67], [-3.46, 5.35, 16.76], [-0.16, 9.04, 16.85], [-1.37, 5.64, 17.06], [-1.55, 3.39, 29.16], [-3.17, 4.19, 27.47], [-1.55, 3.39, 25.72], [-3.17, 4.19, 24.0], [-1.54, 3.38, 22.27], [-3.12, 4.19, 20.56], [-1.6, 3.27, 18.65], [-2.36, 5.79, 29.16], [-3.99, 6.59, 27.47], [-2.36, 5.79, 25.72], [-3.99, 6.59, 24.0], [-2.34, 5.77, 22.29], [-3.98, 6.57, 20.59], [-2.35, 5.83, 18.85], [-3.18, 8.2, 29.16], [0.08, 2.58, 27.47], [-3.17, 8.2, 25.72], [0.08, 2.58, 24.0], [-3.19, 8.19, 22.28], [0.04, 2.61, 20.52], [-3.15, 8.24, 18.94], [0.89, 4.19, 29.16], [-0.74, 4.99, 27.47], [0.89, 4.19, 25.72], [-0.73, 4.99, 24.0], [0.86, 4.2, 22.29], [-0.7, 4.99, 20.47], [0.93, 4.19, 18.77], [0.08, 6.59, 29.16], [-1.55, 7.4, 27.47], [0.08, 6.59, 25.72], [-1.55, 7.4, 24.0], [0.09, 6.59, 22.28], [-1.53, 7.36, 20.6], [0.01, 6.78, 18.58], [-0.74, 9.0, 29.16], [-2.36, 9.8, 27.47], [-0.74, 9.0, 25.72], [-2.36, 9.8, 24.0], [-0.72, 9.0, 22.27], [-2.41, 9.85, 20.64], [-0.85, 9.03, 19.01], [-1.55, 11.41, 29.16], [1.7, 5.79, 27.47], [-1.55, 11.41, 25.72], [1.7, 5.79, 24.0], [-1.55, 11.42, 22.29], [1.68, 5.81, 20.51], [-1.52, 11.34, 18.82], [-0.73, 0.98, 29.16], [0.89, 8.2, 27.47], [-0.73, 0.98, 25.72], [0.89, 8.2, 24.0], [-0.74, 0.99, 22.27], [0.9, 8.18, 20.5], [-0.6, 0.91, 18.81]], "relaxed_positions_A": [[0.88, 3.02, 6.68], [2.9, 6.13, 6.79], [-1.97, 9.77, 6.91], [-3.12, 7.63, 6.97], [0.85, 4.94, 7.28], [-1.03, 8.06, 7.25], [1.86, 6.39, 8.45], [0.77, 2.98, 8.68], [-4.19, 6.73, 8.92], [-2.03, 11.0, 8.93], [-2.1, 8.34, 9.25], [0.81, 4.93, 9.38], [-0.3, 3.38, 10.4], [1.84, 6.35, 10.54], [1.76, 3.71, 10.87], [0.68, 1.58, 10.89], [-0.22, 5.34, 11.19], [-2.17, 8.3, 11.35], [-3.26, 6.79, 12.33], [-0.32, 3.34, 12.49], [-1.23, 7.1, 12.8], [1.76, 4.97, 12.84], [-3.2, 8.73, 13.17], [-0.27, 5.28, 13.29], [-2.18, 10.16, 14.35], [-3.33, 6.74, 14.47], [0.69, 4.08, 14.77], [-1.25, 8.36, 14.79], [2.74, 5.68, 15.08], [-3.24, 8.7, 15.32], [-4.37, 7.1, 16.28], [-2.26, 10.15, 16.56], [-2.27, 7.51, 16.83], [0.63, 5.35, 16.71], [0.52, 2.53, 17.01], [2.64, 5.74, 17.1], [0.06, 9.44, 6.68], [-1.17, 6.13, 6.79], [-1.16, 3.36, 6.91], [0.95, 7.63, 6.97], [-3.21, 4.94, 7.28], [-0.22, 1.64, 7.25], [-2.21, 6.39, 8.45], [-0.04, 9.39, 8.68], [-0.13, 6.73, 8.92], [-1.22, 4.59, 8.93], [-1.28, 1.93, 9.25], [-3.25, 4.93, 9.38], [-1.11, 9.8, 10.4], [-2.23, 6.35, 10.54], [-2.31, 3.71, 10.87], [-0.14, 7.99, 10.89], [-1.04, 11.75, 11.19], [-1.36, 1.88, 11.35], [0.81, 6.79, 12.33], [-1.16, 9.76, 12.5], [-0.41, 0.68, 12.8], [-2.32, 4.98, 12.83], [0.86, 8.74, 13.13], [-1.09, 11.7, 13.3], [-1.35, 3.78, 14.26], [0.75, 6.75, 14.43], [-0.15, 10.51, 14.77], [-0.4, 1.95, 14.76], [-1.32, 5.75, 15.03], [0.85, 8.72, 15.17], [-0.31, 7.11, 16.28], [-1.37, 3.77, 16.33], [1.71, 7.52, 16.69], [-3.45, 5.36, 16.77], [-0.17, 9.04, 16.87], [-1.36, 5.67, 17.05], [-1.54, 3.38, 29.23], [-3.17, 4.18, 27.54], [-1.54, 3.38, 25.79], [-3.17, 4.18, 24.06], [-1.53, 3.37, 22.31], [-3.12, 4.18, 20.59], [-1.6, 3.26, 18.67], [-2.36, 5.78, 29.23], [-3.98, 6.59, 27.54], [-2.35, 5.78, 25.79], [-3.98, 6.59, 24.06], [-2.33, 5.77, 22.33], [-3.98, 6.56, 20.62], [-2.34, 5.81, 18.86], [-3.17, 8.19, 29.23], [0.08, 2.58, 27.54], [-3.17, 8.19, 25.79], [0.09, 2.58, 24.06], [-3.18, 8.19, 22.32], [0.05, 2.59, 20.55], [-3.14, 8.23, 18.96], [0.9, 4.18, 29.23], [-0.73, 4.98, 27.54], [0.9, 4.18, 25.79], [-0.73, 4.98, 24.06], [0.87, 4.19, 22.33], [-0.69, 4.98, 20.5], [0.94, 4.18, 18.78], [0.08, 6.59, 29.23], [-1.54, 7.39, 27.54], [0.08, 6.59, 25.79], [-1.54, 7.39, 24.06], [0.1, 6.58, 22.32], [-1.52, 7.35, 20.63], [0.02, 6.76, 18.59], [-0.73, 8.99, 29.23], [-2.36, 9.79, 27.54], [-0.73, 8.99, 25.79], [-2.36, 9.79, 24.06], [-0.72, 8.99, 22.31], [-2.4, 9.84, 20.66], [-0.85, 9.02, 19.02], [-1.55, 11.4, 29.23], [1.71, 5.78, 27.54], [-1.54, 11.4, 25.79], [1.71, 5.78, 24.06], [-1.55, 11.41, 22.33], [1.68, 5.8, 20.53], [-1.51, 11.33, 18.83], [-0.73, 0.97, 29.23], [0.89, 8.19, 27.54], [-0.73, 0.97, 25.79], [0.9, 8.19, 24.06], [-0.74, 0.98, 22.31], [0.91, 8.17, 20.53], [-0.59, 0.9, 18.81]], "largest_force_eV_per_A": 0.013}, "run_times": ["structure search with the learned potential PET-MAD and D3 (128 atoms): 220 s on 16 vCPUs (AMD EPYC).", "r²SCAN+rVV10 relaxation of a slab in our DFT code, 3 runs (56 to 128 atoms): 72 to 567 s each on 16 vCPUs (Intel Xeon).", "r²SCAN+rVV10 single point of a slab in our DFT code, 3 runs (56 to 128 atoms): 104 to 1,123 s each on 16 vCPUs (Intel Xeon)."]}